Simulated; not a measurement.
{"formula": "HfGe2F8", "space_group": "C2/m", "property": "band gap under pressure", "method": {"name": "r²SCAN+rVV10, from cells of slightly less and more volume with the shape and atoms relaxed, at 0 K", "program": "dft", "known_error": "In our tests of r²SCAN on nine mostly stiff crystals without moments, the gap's dE/d ln V was on average 1.0 eV from the measured one and its dE/dP 7 meV per GPa, though a soft crystal's error per GPa can be many times that."}, "notes": ["Its molecules, chains or layers are only weakly bound to one another, so the modulus, and any slope per GPa, is rough.", "The slopes leave out spin–orbit coupling, which can change them.", "The remaining notes are on the crystal's structure and ground state.", "The gap of a halide in r²SCAN+rVV10 is typically 25 to 35% too narrow, by our tests."], "caution": "Some of these results are doubtful; see the notes after them.", "values": {"gap_slope_with_pressure_meV_per_GPa": -89.0, "gap_slope_with_log_volume_eV": 2.16, "least_direct_gap_slope_with_log_volume_eV": 3.09, "hydrostatic_bulk_modulus_GPa": 24.3}, "structure": {"cell": {"a": 9.212, "b": 7.24, "c": 5.093, "beta": 104.22}, "sites": [["Hf", "2a", 0, 0, 0], ["Ge", "4i", 0.3565, 0, 0.7154], ["F", "4i", 0.1309, 0, 0.7346], ["F", "4i", 0.3843, 0, 0.0846], ["F", "8j", 0.1279, 0.1963, 0.218]], "relaxed_in": "r²SCAN+rVV10", "starting_structure": "a calculated one from the Alexandria database"}, "ground_state": {"method": "r²SCAN+rVV10", "program": "dft", "energy_above_hull_meV_per_atom": 76, "band_gap_eV": 5.19, "band_gap_with_spin_orbit_eV": 5.17, "magnetic_order": "none"}, "notes_on_the_results": {"notes": ["With 2% less and more volume (steps of 0.02 in ln V), and the shape and atoms relaxed, the pressure changes by +0.53 and −0.44 GPa, which is a bulk modulus of 24.3 GPa. Each 1% of volume changes a by 0.33%, b by 0.14% and c by 0.55%, and the angles too.", "The r²SCAN+rVV10 gap changes by −45 meV when squeezed and by +42 meV when stretched, so dE/d ln V is 2.16 eV and dE/dP is −89.0 meV per GPa.", "The least direct gap changes by −67 meV when squeezed and by +57 meV when stretched, so its dE/d ln V is 3.09 eV and its dE/dP is −127.2 meV per GPa.", "In this method a strain lowers the structure's energy, so it is mechanically unstable, and these results are for it with its symmetry kept."]}, "run_times": {"this_property": ["r²SCAN+rVV10 relaxation in a fixed cell, 9 runs (11 atoms, 256 k-points): from 8 s (1 step) to 21 s (7 steps) on 16 vCPUs (AMD EPYC), summing to 2.3 min.", "r²SCAN+rVV10 single point with band energies, 3 runs (11 atoms, 60 k-points, bands at 69 k-points): 6 to 8 s each on 16 vCPUs (AMD EPYC), summing to 21 s.", "Together these used 43 vCPU-minutes."]}}